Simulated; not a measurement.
{"formula": "SrV3O9", "space_group": "C222_1", "property": "effective masses", "method": {"name": "r²SCAN without spin–orbit coupling or phonons, as the bare bands' conductivity masses, averaged over each edge's carriers at 300 K", "program": "The DFT code and BoltzTraP2 26.3.1", "known_error": "We have no test on magnets or on bands as narrow as its electrons' and holes', whose masses depend strongly on the functional, and whose real carriers often hop as small polarons."}, "notes": ["A carrier's mass is the harmonic mean over directions.", "The distance to the next band is the least at one k-point, among the states within 0.1 eV of the edge.", "A density-of-states mass is that of one band with both spins which would hold as many carriers.", "The moments are held in their order, which a real crystal may have lost at 300 K. Another order, even of nearly the same energy, can halve or double a heavy mass.", "Coordinates of k are in the reciprocal axes of the conventional cell.", "The remaining notes are on the crystal's structure and ground state.", "Where the moments lie on non-metals, the gap in r²SCAN can be far narrower than a hybrid functional's.", "r²SCAN can choose the wrong magnetic order, or give one to a crystal that really has none."], "caution": "Some of these results are doubtful; see the notes after them.", "structure": {"cell": {"a": 9.508, "b": 11.729, "c": 7.911}, "sites": [["Sr", "4a", 0.1048, 0, 0], ["V", "4a", 0.7609, 0, 0], ["V", "8c", 0.0112, 0.3369, 0.4631], ["O", "4b", 0, 0.3779, 0.25], ["O", "8c", 0.0183, 0.1993, 0.4808], ["O", "8c", 0.1467, 0.384, 0.9466], ["O", "8c", 0.138, 0.0216, 0.6659], ["O", "8c", 0.158, 0.3995, 0.5458]], "relaxed_in": "r²SCAN", "starting_structure": "a calculated one from the Alexandria database"}, "values": {"electron_mass_mₑ": 6.5, "electron_masses_by_direction_mₑ": {"along b": 5.2, "along a": 7.0, "along c": 7.8}, "electron_density_of_states_mass_mₑ": 3.5, "effective_density_of_conduction_states_at_300_K_per_cm3": 1.6e+20, "conduction_bottom_at": "zone-boundary point k = (0, 1, 0)", "distance_to_the_next_conduction_band_of_its_spin_eV": 0.0, "distance_to_the_conduction_bottom_of_the_other_spin_eV": 2.53, "hole_mass_mₑ": 4.5, "hole_masses_by_direction_mₑ": {"along b": 2.2, "along c": 6.2, "along a": 18}, "hole_density_of_states_mass_mₑ": 4.6, "effective_density_of_valence_states_at_300_K_per_cm3": 2.5e+20, "valence_top_at": "near k = (0, 0.62, 0)", "distance_to_the_next_valence_band_of_its_spin_eV": 0.0, "distance_to_the_valence_top_of_the_other_spin_eV": 0.08}, "ground_state": {"method": "r²SCAN", "program": "dft", "energy_above_hull_meV_per_atom": 126, "magnetic_order": "ferromagnetic", "kind_of_order_is_decided_in_this_method": false}, "notes_on_the_results": {"notes": ["HSE06 puts the valence top at zone-boundary point k = (0, 1, 0.5), so the holes' masses may differ from these.", "The gap of these bands, 0.78 eV, is well under HSE06's, 1.55, so their edges may be other states than the real ones, or have other shapes.", "The remaining notes are on the crystal's structure and ground state.", "The crystal's relaxation moved far from the starting structure.", "The magnetic order is undecided, since the lowest states are too close to rank with confidence.", "The gap depends on the order: in r²SCAN and on the same k-points, another state, with opposed spins and no net moment, has a gap that is 0.11 eV wider."]}, "run_times": {"this_property": ["r²SCAN single point with band energies, 6 runs (26 atoms, 96 k-points, spin-polarised): from 31 s (bands at 1 k-point) to 6.8 min (bands at 320 k-points) on 16 vCPUs, summing to 15 min.", "BoltzTraP2, band interpolation and Boltzmann transport (26 atoms, 16 bands, 357 irreducible k-points): 5 s on 4 vCPUs (AMD EPYC).", "Together these used 4.0 vCPU-hours."]}}